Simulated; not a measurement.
{"formula": "CrS2", "space_group": "P6_3/mmc", "property": "dielectric response", "method": {"name": "r²SCAN+rVV10 finite displacements for the vibrations and the Born charges, by forces and Berry phases, and PBEsol+U (U = 2.8 eV on Cr) perturbation theory for the electronic permittivity, at 0 K, in its magnetic order and averaged over that order's domains", "program": "dft", "known_error": "In our tests on magnetic insulators, nearly all with a U, PBEsol's electronic permittivity on its own structures was typically 17% above the measured one (17 crystals, whose mean errors ran from 5 to 40%), and in CrN, where it stood in as it does here, both permittivities were about 35% above those of one measured film, but no tested crystal was made of layers or chains."}, "notes": ["The indices and the reflectance, at normal incidence, hold well below the gap and above the vibrations, and the polarisability is by Clausius and Mossotti's relation. A single permittivity is a mean over directions, and the single index and the reflectance follow from the mean electronic permittivity. The principal indices are listed lowest first, and the birefringence is their spread.", "Tensors have x along a and y in the plane of a and b, and a Born tensor is that of the atom at its site's listed position, with a row for each direction of the field.", "The listed frequencies are harmonic, at Γ and transverse, with each degenerate set given once. Stability away from Γ wasn't calculated.", "The remaining notes are on the crystal's structure and ground state.", "Without a U, the gap in r²SCAN+rVV10 of a compound with moments on an open d shell can be several times too narrow.", "r²SCAN+rVV10 can choose the wrong magnetic order, or give one to a crystal that really has none."], "caution": "Some of these results are doubtful; see the notes after them.", "structure": {"cell": {"a": 3.113, "c": 12.157}, "sites": [["Cr", "2b", 0, 0, 0.25], ["S", "4f", "1/3", "2/3", 0.1305]], "relaxed_in": "r²SCAN+rVV10", "starting_structure": "a calculated one from the Alexandria database"}, "values": {"static_permittivity": 25.0, "electronic_permittivity": 24.5, "ionic_permittivity": 0.54, "refractive_index": 4.95, "principal_refractive_indices": [2.909, 5.702, 5.702], "birefringence": 2.792, "reflectance_below_the_gap": 0.441, "electronic_polarisability_Å3_per_formula_unit": 10.8, "static_permittivity_tensor": [[33.3, 0, 0], [0, 33.3, 0], [0, 0, 8.48]], "electronic_permittivity_tensor": [[32.5, 0, 0], [0, 32.5, 0], [0, 0, 8.46]], "born_charges_e": [{"site": "Cr", "mean": -1.39, "tensor": [[-1.96, 0, 0], [0, -1.96, 0], [0, 0, -0.26]]}, {"site": "S", "mean": 0.7, "tensor": [[0.98, 0, 0], [0, 0.98, 0], [0, 0, 0.13]]}], "infrared_active_frequencies_cm-1": [399, 460], "permittivity_that_each_adds": [0.54, 0.0], "other_optical_frequencies_cm-1": [28, 56, 247, 250, 363, 372, 399, 464], "highest_polar_longitudinal_frequency_cm-1": 460}, "ground_state": {"method": "r²SCAN+rVV10", "program": "dft", "energy_above_hull_meV_per_atom": 179, "magnetic_order": "antiferromagnetic"}, "notes_on_the_results": {"notes": ["Perturbation theory here doesn't take r²SCAN with spin, so the electronic permittivity is PBEsol+U's, on the same structure. HSE06 gave no electronic permittivity. The response to a field didn't converge with the k-points of our usual mesh, and no finer one was run. So PBEsol stood in for HSE06, with a U of 2.8 eV on Cr. In our tests PBEsol+U's value was 8 to 34% above HSE06's in seven magnets, and 81% in one with a narrow gap, so it doesn't compare well with another crystal's in HSE06.", "Of the 0.54 that the ions add to the mean permittivity, 0.54 comes from the vibration at 399 cm⁻¹ (kinetic energy 55% Cr and 45% S). The polar vibrations' mean frequency, weighted by what each adds and taken over inverse squares, is 399 cm⁻¹.", "The lowest optical vibration's kinetic energy is 55% S and 45% Cr, and the highest one's 53% Cr and 47% S.", "With so narrow a gap the electronic permittivity can be far off.", "Whether it has a gap depends on its magnetic state, since it is a metal in at least one other that was tried.", "The structure's symmetry forbids piezoelectricity.", "For comparison, the crystal was relaxed again and calculated wholly in PBEsol, with a U of 2.8 eV on Cr, without dispersion forces. Its volume there is 3.9% larger. Its gap on the k-mesh is then 0.51 eV. That gives a mean electronic permittivity of 24.07 and a static one of 24.6, with the lowest vibration at 17 cm⁻¹. That relaxation, and any run in PBEsol with phonons or Berry phases, count in this record's times, but not in its values.", "A separate calculation in HSE06, on the structure that is given, and free to go on to a finer k-mesh, gave a mean electronic permittivity of 19.60.", "The remaining notes are on the crystal's structure and ground state.", "Another structure of this formula, one from the Materials Project in space group P-3m1, lies 58 meV per atom below the crystal.", "A non-collinear magnetic order, of which none was calculated, is likely to be lower.", "In its magnetic order, a distortion strains the crystal by up to 0.4%, which is averaged out in the structure that is given."]}, "run_times": {"this_property": ["r²SCAN+rVV10 finite-difference Γ-point phonons with their ground state (24 atoms, 60 k-points, spin-polarised): 2.3 min on 16 vCPUs (AMD EPYC).", "r²SCAN+rVV10 single point with Berry-phase polarisation, 11 runs (24 atoms, 126 k-points, spin-polarised): 18 s to 1.9 min each on 16 vCPUs, summing to 15 min.", "HSE06 single point (24 atoms, 24 k-points, spin-polarised): 78 s on 16 vCPUs (Intel Xeon).", "HSE06 DFPT permittivity and Born charges with their ground state (24 atoms, 24 k-points, spin-polarised): 2.7 h on 32 vCPUs (Intel Xeon).", "PBEsol+U single point, 14 runs (24 atoms, spin-polarised): from 14 s (18 k-points, light settings) to 41 s (24 k-points) on 4 vCPUs (Intel Xeon), summing to 5.7 min.", "PBEsol+U single point, 2 runs (24 atoms, spin-polarised): 9 s (128 k-points) and 16 s (100 k-points) on 16 vCPUs.", "PBEsol+U search for the lowest filling of the orbitals, 3 runs (24 atoms, 8 k-points, spin-polarised, light settings): 23 to 29 s each on 4 vCPUs (Intel Xeon), summing to 80 s.", "PBEsol+U single point with band energies, 6 runs (24 atoms, 100 k-points, spin-polarised): from 8 s (bands at 20 k-points) to 49 s (bands at 88 k-points) on 16 vCPUs, summing to 2.9 min.", "PBEsol+U DFPT permittivity and Born charges with their ground state (24 atoms, 100 k-points, 288-point k-mesh for the density and further k-points of its own for the field's response, spin-polarised): 3.4 min on 32 vCPUs (Intel Xeon).", "PBEsol+U relaxation, 2 runs (24 atoms, spin-polarised): 26 s (100 k-points, 2 steps) and 29 s (48 k-points, 8 steps) on 16 vCPUs (Intel Xeon).", "PBEsol+U DFPT Γ-point phonons, permittivity and Born charges with their ground state (24 atoms, 100 k-points, further k-points of its own for the field's response, spin-polarised): 10 min on 16 vCPUs (Intel Xeon).", "Together these used 97 vCPU-hours."]}}